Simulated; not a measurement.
{"formula": "BaGaB4O8(OH)·H2O", "space_group": "P-1", "property": "band gap", "method": {"name": "HSE06, without phonons or spin–orbit coupling, but for the values that name the coupling", "program": "dft"}, "values": {"band_gap_eV": 6.84, "gap_type": "direct", "valence_top_at": "Γ", "conduction_bottom_at": "Γ", "least_direct_gap_eV": 6.84, "band_gap_with_spin_orbit_eV": 6.84}, "structure": {"cell": {"a": 7.092, "b": 7.143, "c": 9.865, "alpha": 106.91, "beta": 91.11, "gamma": 119.21}, "sites": [["Ba", "2i", 0.0793, 0.2934, 0.2065], ["Ga", "2i", 0.3918, 0.9098, 0.1184], ["H", "2i", 0.1416, 0.3301, 0.5282], ["H", "2i", 0.152, 0.1066, 0.4706], ["H", "2i", 0.3786, 0.8253, 0.4042], ["B", "2i", 0.0632, 0.2513, 0.8556], ["B", "2i", 0.2993, 0.6002, 0.7941], ["B", "2i", 0.3741, 0.7619, 0.5902], ["B", "2i", 0.4421, 0.3664, 0.8454], ["O", "2i", 0.0893, 0.4311, 0.8208], ["O", "2i", 0.086, 0.1856, 0.446], ["O", "2i", 0.118, 0.8904, 0.1025], ["O", "2i", 0.2333, 0.2043, 0.856], ["O", "2i", 0.2471, 0.5945, 0.6471], ["O", "2i", 0.3164, 0.6969, 0.4422], ["O", "2i", 0.3664, 0.8247, 0.8987], ["O", "2i", 0.379, 0.6433, 0.1197], ["O", "2i", 0.4613, 0.028, 0.3281], ["O", "2i", 0.47, 0.5428, 0.8034]], "relaxed_in": "r²SCAN", "starting_structure": "a measured one from the Crystallography Open Database"}, "ground_state": {"method": "r²SCAN", "program": "dft", "energy_above_hull_meV_per_atom": 1, "band_gap_eV": 5.68, "magnetic_order": "none"}, "notes_on_the_results": {"notes": ["Spin–orbit coupling doesn't change the gap in r²SCAN on this structure, and so is taken not to change HSE06's."], "on_the_method": {"known_error": "In our tests on 19 crystals other than halides to which it gave over 6 eV, HSE06 missed the measured gap, mostly an edge of absorption, by 0.65 eV on average, and was usually too narrow."}}, "run_times": {"this_property": ["HSE06 single point with band energies (38 atoms, 18 k-points, bands at 6 k-points): 37 s on 16 vCPUs (AMD EPYC).", "r²SCAN+SOC single point with band energies (38 atoms, 32 k-points, with a search for the band edges over many further k-points): 39 s on 16 vCPUs (AMD EPYC).", "Together these used 20 vCPU-minutes.", "Of these, the runs added for a study of the band edges with spin–orbit coupling (methods run: r²SCAN+SOC) used 10 vCPU-minutes.", "A calculation may also rest on runs that weren't added for it."]}}